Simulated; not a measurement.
{"film": "amorphous In–Zn oxide (In:Zn = 1:3)", "defect": "one added H", "method": "Plane-wave PAW DFT in VASP 6.6.1, with the potentials In_d, Ga_d_GW, Zn, O and H, at 450 eV, in a periodic amorphous cell of about 72 metal atoms, made self-consistent at the one k-point (¼, ¼, ¼). Each run begins with a rough one in PBEsol, which in a charged cell gives a BRMIX warning, as it starts from neutral atoms. Every run is a single point at a structure that r²SCAN relaxed in our DFT code, in a cell that a learned potential had quenched. A defect's structure is a minimum from a search about one site. It needn't be the lowest there, nor its charge the stable one. The cell has one defect for about 100 O, and a uniform background cancels any charge. Its O are matched to the perfect film's by the least movement, which also names any vacant site, and a distance from the defect is from the nearest of that site and its H. r²SCAN and LAK are meta-GGAs, and HSE06 is a screened hybrid. A quadrupole coupling, as NMR sees it, is C_Q = eQV_zz/h, where V_zz is the largest principal value in size of the electric field gradient at the nucleus, with the atoms at rest and no spin. η is that tensor's asymmetry, from 0 to 1, and near 1 the sign of C_Q means little. Q is 2.85783 for ²H, −25.58 for ¹⁷O, 772 for ¹¹⁵In, 107 for ⁷¹Ga and 122 for ⁶⁷Zn, in mb (Pyykkö, Mol. Phys. 116, 1328, 2018), the last good to 8%. The cores are frozen, so their polarisation is left out. The atoms described are any H, any hydroxyl's O, the nearest metal to any H on metal and, where electrons are trapped, the nearby metal or pair of metals whose spheres gain most s electrons in r²SCAN. Beside an H, those must also match the metals that hold the electrons in our DFT code. If that leaves no O or no metal, the most changed one is added, which is that within 4 Å whose 1s level the defect moves most, up or down. In, Ga and Zn count as bonded to O within 2.65, 2.35 and 2.5 Å, and to H within 2.45, 2.2 and 2.25, and H to O within 1.3.", "film's_making": "The film is modelled by 7 cubic, periodic and stoichiometric cells of 153 atoms, with no surface and no hydrogen of their own. A learned potential cooled each from a melt, at 30 K/ps from 1,900 to 700 K, at no pressure. Most compositions were cooled more slowly, but those like this one then tend to crystallise. 3 more of this film's cells were dropped for beginning to crystallise. r²SCAN relaxed the cells to zero pressure, though a cube keeps a shear stress of about 1 GPa, and aged them: it put a vacancy (neutral, and +2) or a proton at each O, or a hydride beside each metal atom, relaxed, undid that and relaxed again, and kept any form that was over 0.04 eV lower with no O–O or metal–metal bond. A wider search can still find lower ones. A sputtered or ALD film isn't made so, and its structure may differ.", "known_errors": "Against PySCF's r²SCAN with all electrons in 11 small molecules, the gradients at In, Ga and Zn were on average 10 to 12% too small with the usual potentials, and 2 to 4% with semicore ones, which free the next s and p shells. With either they were about 4% too small at O, and 3% too large at H. In four cells of amorphous InGaZnO₄, semicore potentials raised In's by 10%, Ga's by 9% and Zn's by 4%. No value here is corrected for that. In five defects' cells with the usual potentials, a cutoff of 600 eV or four k-points moved an element's in r²SCAN by under 1% on average. No larger cell was tried, and no second code has repeated a film.", "lab_check": "Against seven measured couplings of Zn, Ga and O in crystalline oxides and hydroxides, r²SCAN's median miss was 20%, which misses our bar of 15%, LAK's 20% and HSE06's 18%. r²SCAN's were 20 to 26% too small at three Ga, 43% at the one Zn, and up to 17% too large at three O. With semicore potentials, which we tried afterwards, its median miss was 18%. We found none at In or H, or in a film.", "series": "Quadrupole couplings: added H atoms in amorphous In–Zn oxide (In:Zn = 1:3)", "cell": {"name": "cell 4, site 77", "atoms_with_no_defect": "In18 Zn54 O81", "side_Å": 12.36, "film's_density_g/cm³": 6.03}, "charge": "−1", "hydrogen_is": "H on metal", "atoms_within_4_Å_of_the_defect_or_described_below,_by_their_numbers_in_this_cell,_xyz_in_Å": "H 153: 0.00 0.00 0.00; Zn 71: 0.19 0.79 -1.52; Zn 30: 1.79 -0.01 0.38; O 131: -2.45 0.06 -0.07; Zn 38: 0.51 -2.21 -1.01; O 75: 1.50 1.89 -0.60; Zn 55: -1.76 1.85 0.34; O 74: 1.59 -1.97 0.63; O 120: 1.29 -0.78 -2.23; O 137: -1.40 -2.13 -1.39; O 130: -0.77 1.96 2.08; Zn 65: -2.23 -0.42 -1.98; Zn 20: -1.54 0.21 2.63; O 136: 2.10 0.51 2.23; Zn 40: -2.28 -2.12 0.37; O 86: -1.34 1.41 -2.60; Zn 50: 1.17 2.20 2.18; Zn 24: 1.32 -1.18 2.97; O 152: 3.61 -0.19 -0.49; O 125: -2.45 -1.55 2.29; O 140: -1.14 3.49 -0.53; Zn 33: 0.81 -3.60 1.43; O 77: -0.13 -0.19 3.96; Zn 56: 3.41 1.81 -0.98", "about_this_form": ["This form came from a search for H on metal, which usually isn't the lowest at this charge: in r²SCAN a hydroxyl beside a metal–metal bond is often lower.", "The film doesn't go back once this defect is undone, so its changes include a lasting rearrangement."], "nuclei": [{"nucleus": "²H of atom 153", "is": "an H on metal", "neighbours_(and_how_many_O_each_metal_has)": "Zn at 1.72 Å (3 O), Zn at 1.83 Å (4 O); nearest O at 2.46 and 2.48 Å", "C_Q_MHz": {"r²SCAN": -0.026, "LAK": -0.027, "HSE06": -0.027}, "η": {"r²SCAN": 0.9, "LAK": 0.89, "HSE06": 0.9}}, {"nucleus": "¹⁷O of atom 75", "is": "the most changed O within 4 Å", "neighbours_(and_how_many_O_each_metal_has)": "Zn at 1.94 Å (3 O), Zn at 1.95 Å (4 O), In at 2.10 Å (6 O), Zn at 2.16 Å (4 O)", "from_the_defect_Å": 2.48, "in_the_perfect_film": "Zn at 1.88 Å (3 O), Zn at 2.06 Å (4 O), Zn at 2.06 Å (4 O), In at 2.19 Å (6 O)", "moved_from_there_Å": 0.28, "in_the_perfect_film_in_r²SCAN": {"C_Q_MHz": 2.91, "η": 0.33}, "C_Q_MHz": {"r²SCAN": 2.79, "LAK": 2.64, "HSE06": 2.94}, "η": {"r²SCAN": 0.22, "LAK": 0.2, "HSE06": 0.28}}, {"nucleus": "⁶⁷Zn of atom 71", "is": "the nearest metal to an H on metal", "neighbours": "O at 1.94, 1.98 and 2.04 Å; H at 1.72 Å; nearest metal Zn at 2.60 Å", "from_the_defect_Å": 1.72, "in_the_perfect_film": "O at 1.88, 1.91 and 1.99 Å; nearest metal Zn at 2.81 Å", "moved_from_there_Å": 0.4, "in_the_perfect_film_in_r²SCAN": {"C_Q_MHz": 48.0, "η": 0.46}, "C_Q_MHz": {"r²SCAN": -14.9, "LAK": -15.1, "HSE06": -15.4}, "η": {"r²SCAN": 0.8, "LAK": 0.8, "HSE06": 0.78}}], "other_atoms_within_4_Å": {"columns": "the atom (and its neighbours), its distance from the defect in Å, C_Q in MHz in the perfect film in r²SCAN, the same here in r²SCAN, LAK and HSE06, and η here in r²SCAN", "rows": ["Zn 30 (4 O and 1 H, was 4 O) 1.83 18.2 -4.5 -4.5 -4.5 0.52", "O 131 (Zn4) 2.46 -2.14 -2.10 -2.04 -2.13 0.42", "Zn 38 (4 O) 2.48 11.7 21.1 21.5 21.3 0.75", "Zn 55 (4 O) 2.58 21.7 20.2 20.7 20.7 0.91", "O 74 (Zn5, was Zn4) 2.61 4.00 0.66 0.60 0.69 0.57", "O 120 (In2Zn2) 2.69 1.89 0.99 0.94 1.06 0.40", "O 137 (InZn3) 2.91 2.74 3.12 3.00 3.19 0.16", "O 130 (Zn4) 2.96 -3.68 -3.73 -3.58 -3.85 0.21", "Zn 65 (5 O) 3.01 21.0 21.5 21.8 21.5 0.19", "Zn 20 (4 O) 3.05 26.1 26.9 27.5 27.2 0.26", "O 136 (Zn4) 3.10 2.70 3.33 3.18 3.45 0.70", "Zn 40 (5 O) 3.13 -23.0 -21.0 -21.5 -21.4 0.77", "O 86 (InZn3) 3.25 -3.01 -3.26 -3.16 3.37 0.99", "Zn 50 (4 O) 3.31 24.1 25.6 26.0 26.2 0.73", "Zn 24 (5 O) 3.46 13.3 28.7 29.4 28.9 0.31", "O 152 (In2Zn2) 3.64 3.14 -2.87 -2.70 -3.08 0.94", "O 125 (InZn3) 3.69 1.36 1.35 1.37 -1.38 0.93", "O 140 (InZn3) 3.71 1.71 1.86 1.78 1.91 0.83", "Zn 33 (4 O) 3.96 -10.8 -15.9 -16.3 -16.6 0.41", "O 77 (InZn3) 3.97 -2.92 -2.70 -2.59 -2.84 0.47", "Zn 56 (4 O) 3.98 -31.5 -25.8 -26.0 -27.4 0.78"]}, "run_times": ["r²SCAN ground state, with core levels and field gradients, in VASP, 2 runs (153 to 154 atoms): 417 to 491 s each on 16 vCPUs (AMD EPYC).", "LAK ground state, with core levels and field gradients, in VASP (154 atoms): 552 s on 16 vCPUs (Intel Xeon).", "HSE06 ground state, with core levels and field gradients, in VASP (154 atoms): 2,884 s on 16 vCPUs (AMD EPYC)."]}